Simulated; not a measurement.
{"formula": "YCuS2", "space_group": "P2_12_12_1", "property": "surface energy and band edges", "of": {"face": "(0 0 1)", "termination": "S, with YCu at 1.22 Å beneath it as cut"}, "method": {"name": "r²SCAN on a slab, with HSE06 for the band edges that are marked so", "program": "dft", "known_error": "In our tests on ten faces, ionisation energies were on average 0.4 eV off in HSE06 and 0.8 in r²SCAN, and up to 1.1 and 1.7 too low (MgO), and seven faces' affinities 0.3 and 0.4 eV off on average, and up to 0.9 and 1.2; the surface energy is untested."}, "notes": ["The cut breaks 7.8 Cu–S (2.40 Å) and 7.8 Y–S (2.65 Å) bonds per nm², for the two new faces together.", "The slab is bare and stoichiometric. A learned potential (PET-OMat) chose its cut and starting positions, from which r²SCAN relaxed it, with its middle held. A reconstruction may have been missed.", "The remaining notes are on the crystal's structure and ground state.", "r²SCAN puts Cu's and Ag's filled d levels too high, so such a compound's gap is typically 0.6 to 1.1 eV too narrow, and can close."], "caution": "Some of these results are doubtful; see the notes after them.", "structure": {"cell": {"a": 4.21, "b": 6.059, "c": 12.557}, "sites": [["Y", "4a", 0.2272, 0.1862, 0.1233], ["Cu", "4a", 0.008, 0.3111, 0.6287], ["S", "4a", 0.2266, 0.1127, 0.7767], ["S", "4a", 0.2331, 0.5241, 0.9804]], "relaxed_in": "r²SCAN", "starting_structure": "a calculated one from the Materials Cloud three-dimensional crystals database, as copied in the data set Massive Atomic Diversity", "slab": {"atoms": 32, "thickness_A": 25.1, "surface_cell": {"a": 4.21, "b": 6.06, "gamma": 90.0}}}, "values": {"surface_energy_J_per_m2": 0.6, "ionisation_energy_eV": 5.54, "electron_affinity_eV": 4.2, "ionisation_energy_hse06_eV": 6.19, "electron_affinity_hse06_eV": 4.08, "gap_at_face_eV": 1.34, "tensile_surface_stress_averaged_over_directions_N_per_m": 0.9, "outer_atoms_move_out_from_slab_middle_A": {"S": 0.02}}, "ground_state": {"method": "r²SCAN", "program": "dft", "energy_above_hull_meV_per_atom": 52, "magnetic_order": "none"}, "notes_on_the_results": {"notes": ["Relaxing moves Cu atoms by up to 1.1 Å, so the values are of a face that has rearranged, and may no longer end as it was cut.", "Another cut of this face gives 0.61 J/m².", "The remaining notes are on the crystal's structure and ground state.", "The crystal lies 52 meV per atom above another structure of this formula, one from the Materials Project in space group Pnma."]}, "run_times": {"this_property": ["The learned potential PET-OMat, first guess at the structure, which DFT may not use (16 atoms): 8 s on 4 vCPUs (AMD EPYC).", "The learned potential PET-OMat, screening and relaxations of candidate slabs, 3 runs (at most 128 atoms): from 42 s (1 face) to 9.6 min (13 faces) on 16 vCPUs (AMD EPYC), summing to 12 min.", "r²SCAN relaxation in a fixed cell, 8 runs (cell with vacuum): from 10 s (16 atoms, 12 k-points, 5 steps) to 52 s (48 atoms, 8 k-points, 7 steps) on 16 vCPUs (AMD EPYC), summing to 3.7 min.", "r²SCAN single point, 9 runs: from 11 s (16 atoms, 6 k-points, cell with vacuum) to 43 s (32 atoms, 8 k-points, cell with vacuum) on 4 vCPUs (AMD EPYC), summing to 3.4 min.", "r²SCAN single point, 6 runs (cell with vacuum): from 14 s (32 atoms, 20 k-points) to 36 s (48 atoms, 21 k-points) on 16 vCPUs (AMD EPYC), summing to 2.2 min.", "r²SCAN single point with band energies, 4 runs (cell with vacuum): from 37 s (32 atoms, 20 k-points, bands at 26 k-points) to 86 s (48 atoms, 21 k-points, bands at 21 k-points) on 16 vCPUs (AMD EPYC), summing to 4.0 min.", "r²SCAN single point with band energies, 2 runs (16 atoms, bands at 1 k-point): 15 s (30 k-points) and 19 s (64 k-points) on 4 vCPUs (AMD EPYC).", "HSE06 single point with band energies (16 atoms, 64 k-points, bands at 2 k-points): 52 s on 16 vCPUs (AMD EPYC).", "HSE06 single point, 4 runs (cell with vacuum): from 16 s (16 atoms, 6 k-points) to 2.0 min (32 atoms, 8 k-points) on 16 vCPUs (AMD EPYC), summing to 3.2 min.", "Together these used 7.2 vCPU-hours.", "These runs were for 4 cuts of its faces together."]}}